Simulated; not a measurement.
{"formula": "Sc2PtGa3", "space_group": "Fmmm", "property": "Bader charges", "method": {"name": "r²SCAN, with Bader's analysis of the density", "program": "our DFT code", "known_error": "In our tests on over 100 crystals, our DFT code's and VASP's mean charges of an element differed by 0.01 e in the median, and by about 0.3 e at most, in perchlorates, where our DFT code's match a calculation with all the electrons."}, "notes": ["Sites are numbered by element in the order of the structure's list, and are given only where an element's atoms differ by 0.05 e or more.", "A Bader charge is not an oxidation state: in a salt it's usually smaller, and in an alloy it also counts how the atoms share the space.", "Our own script averages the atoms' charges, and gives any maximum of the density on a bond between two like atoms of a non-metal or metalloid to those atoms.", "Electrons between the atoms, as in an electride, count as an atom's unless the density has a maximum there.", "The values leave out spin–orbit coupling."], "values": {"mean_charges_e": {"Sc": 1.57, "Pt": -1.77, "Ga": -0.45}, "charges_of_unlike_sites_e": {"Sc1": 1.61, "Sc2": 1.52, "Ga1": -0.32, "Ga2": -0.52}, "mean_basin_volumes_Å3": {"Sc": 11.3, "Pt": 26.0, "Ga": 18.7}}, "structure": {"cell": {"a": 6.488, "b": 8.61, "c": 14.982}, "sites": [["Sc", "8f", 0.25, 0.25, 0.25], ["Sc", "8g", 0.246, 0, 0], ["Pt", "8i", 0, 0, 0.1675], ["Ga", "8i", 0, 0, 0.3338], ["Ga", "16m", 0, 0.249, 0.083]], "relaxed_in": "r²SCAN", "starting_structure": "a calculated one from the Alexandria database"}, "ground_state": {"method": "r²SCAN", "program": "our DFT code", "energy_above_hull_meV_per_atom": 61, "magnetic_order": "none"}, "run_times": {"this_property": ["Our DFT code, r²SCAN single point with Bader charges (12 atoms, 504 k-points): 20 s on 16 vCPUs (AMD EPYC)."]}}